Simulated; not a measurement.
{"formula": "SbPO4", "space_group": "Cmcm", "property": "band gap", "method": {"name": "HSE06, without phonons or spin–orbit coupling, but for the values that name the coupling", "program": "dft", "known_error": "In our tests on crystals other than halides to which it gave 4 to 6 eV, HSE06 missed 14 measured band gaps by 0.4 eV on average, nearly always too narrow, and 28 edges of absorption by as much, either way."}, "notes": ["HSE06's band edges were sought on its k-mesh, at points where the ground state's bands lie at or near their edges, and where its own levels pointed to a narrower gap. So a place that symmetry doesn't fix is usually taken from those bands, and is only rough.", "The change that spin–orbit coupling makes to the gap is from HSE06 made self-consistent with it.", "Coordinates of k are in the reciprocal axes of the conventional cell."], "structure": {"cell": {"a": 6.841, "b": 6.597, "c": 7.376}, "sites": [["Sb", "4c", 0, 0.1032, 0.25], ["P", "4c", 0, 0.674, 0.25], ["O", "8f", 0, 0.1675, 0.5904], ["O", "8g", 0.1803, 0.5397, 0.25]], "relaxed_in": "r²SCAN", "starting_structure": "a calculated one from the Alexandria database"}, "values": {"band_gap_eV": 5.02, "gap_type": "indirect", "valence_top_at": "near k = (0.5, 0.5, 0.45)", "conduction_bottom_at": "near k = (1, 0, 0.39)", "least_direct_gap_eV": 5.17, "least_direct_gap_at": "near k = (0.5, 0.5, 0.41)", "band_gap_with_spin_orbit_eV": 4.96, "least_direct_gap_with_spin_orbit_eV": 5.07}, "ground_state": {"method": "r²SCAN", "program": "dft", "energy_above_hull_meV_per_atom": 56, "band_gap_eV": 4.23, "band_gap_with_spin_orbit_eV": 4.17, "magnetic_order": "none"}, "notes_on_the_results": {"notes": ["The remaining notes are on the crystal's structure and ground state.", "The crystal lies 56 meV per atom above another structure of this formula, one from the Materials Project in space group P2_1/m, whose strongest bonds, judged by their lengths, form layers."]}, "run_times": {"this_property": ["HSE06 single point with band energies, 2 runs (12 atoms, 32 k-points): 12 s (bands at 3 k-points) and 22 s (bands at 4 k-points) on 16 vCPUs (Intel Xeon).", "HSE06+SOC single point with band energies (12 atoms, 32 k-points, bands at 3 k-points): 2.7 min on 16 vCPUs (Intel Xeon).", "Together these used 53 vCPU-minutes."]}}